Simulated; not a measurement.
{"formula": "YMoMnSi2", "space_group": "I-4m2", "property": "magnetocrystalline anisotropy and orbital moments", "method": {"name": "r²SCAN with spin–orbit coupling, in the projected form, by second variation, summed by tetrahedra", "program": "dft", "known_error": "On 20 ferromagnetic metals in our tests, given their measured structures and orders, it had the measured easy direction for 16 and the anisotropy constant within a factor of two for 10, but another order can reverse its sign. r²SCAN has no unique form for spins that can tilt. On 60 random magnets with small cells, in the DFT code but with smearing, older PAW data and coarser k-meshes, the spin–orbit part in its multicollinear form, which we trust less, differed from the projected form's by a median of 21%, and had the other sign for 6. In the projected form, second variation came within 10% of self-consistent runs for 56 of the 58 of those that had both."}, "notes": ["The anisotropy field is 2K/M, the magnetic hardness is √(K/μ₀M²), and the bound on the energy product is for a coercivity as large as that field.", "The anisotropy is for 0 K, and includes the dipolar energy. We haven't tested the orbital moments against measurements.", "The remaining notes are on the crystal's structure and ground state.", "r²SCAN can give a metal moments that are too large, or that the real one lacks, and can choose the wrong order."], "values": {"anisotropy_constant_MJ_per_m3": 0.52, "anisotropy_energy_meV_per_magnetic_atom": 0.28, "easy_axis": "c", "direction_is_clear_of_the_k_point_error": true, "anisotropy_field_T": 3.4, "magnetic_hardness_parameter": 2.09, "bound_on_the_energy_product_kJ_per_m3": 30, "spin_magnetisation_T": 0.39, "orbital_moments_μB": {"spins along c": {"Y": -0.002, "Mo": -0.01, "Mn": 0.027}, "spins along a": {"Y": -0.007, "Mo": 0.011, "Mn": 0.018}}}, "structure": {"cell": {"a": 3.953, "c": 10.967}, "sites": [["Y", "2a", 0, 0, 0], ["Mo", "2c", 0, 0.5, 0.25], ["Mn", "2d", 0, 0.5, 0.75], ["Si", "4e", 0, 0, 0.3895]], "relaxed_in": "r²SCAN", "starting_structure": "a calculated one from the Alexandria database"}, "ground_state": {"method": "r²SCAN", "program": "dft", "energy_above_hull_meV_per_atom": 47, "magnetic_order": "ferromagnetic"}, "notes_on_the_results": {"notes": ["Spin–orbit coupling is added to the collinear state by second variation. In r²SCAN the spin moments within atomic spheres are Y −0.09, Mo −0.16, Mn 3.28, Si −0.04 μB.", "The easy axis is c. Spins at right angles to it, along a, cost 0.278 meV per magnetic atom more, so K = 0.52 MJ/m³, to within about 0.01 from the k-points and how they are summed.", "In meV per magnetic atom, the energy along a less that along c is made of +0.302 from spin–orbit coupling in second variation with smearing, −0.006 from removing the smearing and −0.018 from the dipolar fields between the atoms (without a sample's shape). Half the change in each element's spin–orbit energy is Y +0.045, Mo +0.103, Mn +0.148, Si +0.000. That splits what two elements cause together equally between them, and would add up to the first part if second order were exact.", "Orbital moments are means over a site's atoms, projected on orthogonalised (Löwdin) atomic orbitals, in second variation, and positive where parallel to the atom's spin.", "The dipolar part is summed over the spin density of the run without spin–orbit coupling. It leaves out each atom's field on itself, taking an atom to be all the points that lie nearest to it. With touching spheres as the atoms, it would be −0.016 meV per magnetic atom, in place of −0.018.", "In its projected form, r²SCAN sees the spin density only along the direction that is being tested, so a tilt of the spins away from that direction has no exchange field.", "The finest k-mesh has 4,096 points. The directions' energies are summed on it by tetrahedra, which have no smearing but converge more slowly with the k-mesh. The density, the spin and orbital moments and the elements' shares have a Gaussian smearing of 0.1 eV. The PAW data and the cutoff, of 528 eV, are the defaults of the DFT code."]}, "run_times": {"this_property": ["r²SCAN single point (5 atoms, 512 k-points, spin-polarised): 14 s on 4 vCPUs (Intel Xeon).", "NumPy and SciPy, dipolar sum over the spin density: 2 s on 4 vCPUs (Intel Xeon).", "r²SCAN single point with force-theorem magnetic anisotropy, continued from the converged state, 2 runs (5 atoms, 512 k-points, spin-polarised): 29 s and 87 s (4,096-point k-mesh for the non-self-consistent bands) on 4 vCPUs (Intel Xeon).", "Together these used 8.8 vCPU-minutes."]}}